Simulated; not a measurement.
{"formula": "Y3Au2Ga9", "space_group": "Immm", "property": "Bader charges", "method": {"name": "r²SCAN, with Bader's analysis of the density", "program": "our DFT code", "known_error": "In our tests on over 100 crystals, our DFT code's and VASP's mean charges of an element differed by 0.01 e in the median, and by about 0.3 e at most, in perchlorates, where our DFT code's match a calculation with all the electrons."}, "notes": ["Sites are numbered by element in the order of the structure's list, and are given only where an element's atoms differ by 0.05 e or more.", "A Bader charge is not an oxidation state: in a salt it's usually smaller, and in an alloy it also counts how the atoms share the space.", "Our own script averages the atoms' charges, and gives any maximum of the density on a bond between two like atoms of a non-metal or metalloid to those atoms.", "Electrons between the atoms, as in an electride, count as an atom's unless the density has a maximum there.", "The values leave out spin–orbit coupling."], "structure": {"cell": {"a": 4.2, "b": 10.192, "c": 12.304}, "sites": [["Y", "2a", 0, 0, 0], ["Y", "4i", 0, 0, 0.3222], ["Au", "4h", 0, 0.2217, 0.5], ["Ga", "2d", 0.5, 0, 0.5], ["Ga", "8l", 0, 0.274, 0.138], ["Ga", "8l", 0, 0.378, 0.3326]], "relaxed_in": "r²SCAN", "starting_structure": "a calculated one from the Alexandria database"}, "values": {"mean_charges_e": {"Y": 1.62, "Au": -1.2, "Ga": -0.27}, "charges_of_unlike_sites_e": {"Ga1": -0.36, "Ga2": -0.08, "Ga3": -0.45}, "mean_basin_volumes_Å3": {"Y": 16.2, "Au": 23.8, "Ga": 18.6}}, "ground_state": {"method": "r²SCAN", "program": "our DFT code", "energy_above_hull_meV_per_atom": 19, "magnetic_order": "none"}, "run_times": {"this_property": ["Our DFT code, r²SCAN single point with Bader charges (14 atoms, 375 k-points): 17 s on 16 vCPUs (AMD EPYC)."]}}